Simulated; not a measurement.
{"formula": "C18H24CuN2O16S2", "space_group": "P-1", "property": "effective masses", "method": {"name": "r²SCAN+rVV10 without spin–orbit coupling or phonons, as the bare bands' conductivity masses, averaged over each edge's carriers at 300 K", "program": "The DFT code and BoltzTraP2 26.3.1"}, "notes": ["A carrier's mass is the harmonic mean over directions.", "The distance to the next band is the least at one k-point, among the states within 0.1 eV of the edge.", "A density-of-states mass is that of one band with both spins which would hold as many carriers.", "The moments are held in their order, which a real crystal may have lost at 300 K. Another order, even of nearly the same energy, can halve or double a heavy mass.", "Values are capped at 50 mₑ. A heavier mass is only rough, and the interpolation's noise can make it far too light.", "Coordinates of k are in the reciprocal axes of the conventional cell.", "The remaining notes are on the crystal's structure and ground state.", "r²SCAN binds monovalent Cu in oxides too weakly against divalent Cu and the metal, by about 0.1 eV for each Cu atom in our test against measurement. So it makes Cu₂O unstable against CuO and Cu, though the real one is stable.", "Without a U, the gap in r²SCAN+rVV10 of a compound with moments on an open d shell can be several times too narrow.", "r²SCAN+rVV10 can choose the wrong magnetic order, or give one to a crystal that really has none."], "caution": "Some of these results are doubtful; see the notes after them.", "structure": {"cell": {"a": 5.095, "b": 5.437, "c": 20.938, "alpha": 84.3, "beta": 88.91, "gamma": 84.54}, "sites": [["N", "2i", 0.1334, 0.5624, 0.1903], ["H", "2i", 0.0183, 0.5306, 0.3597], ["H", "2i", 0.0638, 0.4258, 0.7996], ["H", "2i", 0.0836, 0.1652, 0.441], ["H", "2i", 0.2752, 0.18, 0.1952], ["H", "2i", 0.2508, 0.6393, 0.9711], ["H", "2i", 0.2087, 0.0859, 0.6575], ["H", "2i", 0.2736, 0.2917, 0.9035], ["H", "2i", 0.2745, 0.7297, 0.7386], ["H", "2i", 0.3201, 0.5103, 0.5322], ["H", "2i", 0.4044, 0.7335, 0.0293], ["H", "2i", 0.4367, 0.3803, 0.1392], ["H", "2i", 0.4693, 0.047, 0.9109], ["Cu", "1a", 0, 0, 0], ["C", "2i", 0.0678, 0.2803, 0.109], ["C", "2i", 0.1862, 0.3947, 0.3562], ["C", "2i", 0.223, 0.1917, 0.4017], ["C", "2i", 0.2456, 0.3447, 0.1604], ["C", "2i", 0.3677, 0.4214, 0.3059], ["C", "2i", 0.3775, 0.9521, 0.6533], ["C", "2i", 0.4402, 1.0172, 0.3966], ["C", "2i", 0.4139, 0.7501, 0.6992], ["C", "2i", 0.4686, 0.7953, 0.4437], ["O", "2i", 0.1406, 0.8642, 0.2695], ["O", "2i", 0.1721, 0.1201, 0.0737], ["O", "2i", 0.1639, 0.6214, 0.8947], ["O", "2i", 0.2314, 0.6889, 0.0153], ["O", "2i", 0.3031, 0.7577, 0.4865], ["O", "2i", 0.3478, 0.1565, 0.9339], ["O", "2i", 0.3205, 0.3573, 0.5643], ["O", "2i", 0.4424, 0.2852, 0.7848], ["S", "2i", 0.306, 0.6667, 0.2443]], "relaxed_in": "r²SCAN+rVV10", "starting_structure": "a measured one from the Crystallography Open Database"}, "values": {"electron_mass_mₑ": 12, "electron_masses_by_direction_mₑ": {"along [1−10]": 4.1, "at 4° from [110]": "over 50", "normal to the ab plane": "over 50"}, "electron_density_of_states_mass_mₑ": 6.8, "effective_density_of_conduction_states_at_300_K_per_cm3": 4.5e+20, "conduction_bottom_at": "Γ", "distance_to_the_next_conduction_band_of_its_spin_eV": 0.64, "distance_to_the_conduction_bottom_of_the_other_spin_eV": 0.64, "hole_mass_mₑ": 29, "hole_masses_by_direction_mₑ": {"at 2° from the normal to the bc plane": 11, "at 2° from b": "over 50", "normal to the ab plane": "over 50"}, "hole_density_of_states_mass_mₑ": 6.1, "effective_density_of_valence_states_at_300_K_per_cm3": 3.8e+20, "valence_top_at": "zone-boundary point k = (0, 0.5, 0)", "distance_to_the_next_valence_band_of_its_spin_eV": 0.84, "distance_to_the_valence_top_of_the_other_spin_eV": 0.43}, "ground_state": {"method": "r²SCAN+rVV10", "program": "dft", "energy_above_hull_meV_per_atom": 182, "magnetic_order": "ferromagnetic", "kind_of_order_is_decided_in_this_method": false}, "notes_on_the_results": {"notes": ["Electrons, whose edge lies at Γ: 4.09 mₑ along [1−10], 1500 at 4° from [110] and over 100000 normal to the ab plane, with a harmonic mean of 12.2. Their density-of-states mass, that of one band with both spins which would hold as many carriers as all their valleys do, is 6.85 mₑ. At the edge's own wavevector, the next band of its spin lies 0.97 eV higher. Among the states within 0.1 eV of the edge, that vertical distance falls to about 0.64 eV. The other spin's edge lies about 0.64 eV higher.", "Holes, whose edge lies at the zone-boundary point k = (0, 0.5, 0): 10.9 mₑ at 2° from the normal to the bc plane, 90 at 2° from b and over 100000 normal to the ab plane, with a harmonic mean of 29.1. Their density-of-states mass, that of one band with both spins which would hold as many carriers as all their valleys do, is 6.12 mₑ. At the edge's own wavevector, the next band of its spin lies 0.95 eV lower. Among the states within 0.1 eV of the edge, that vertical distance falls to about 0.84 eV. The other spin's edge lies about 0.43 eV lower.", "HSE06 puts the conduction bottom at zone-boundary point k = (0.5, 0.5, 0), so the electrons' masses may differ from these.", "HSE06 puts the valence top at zone-boundary point k = (0.5, 0.5, 0), so the holes' masses may differ from these.", "The gap of these bands, 1.65 eV, is well under HSE06's, 4.22, but HSE06 can overstate the gaps of such compounds, so either may be the nearer.", "The remaining notes are on the crystal's structure and ground state.", "Its volume ends 7% smaller than in the measured structure from which it began. The calculation leaves out thermal and zero-point expansion.", "The magnetic order is undecided, since the lowest states are too close to rank with confidence.", "The gap depends on the order: in r²SCAN+rVV10 and on the same k-points, another state, with opposed spins and no net moment, has a gap that is 0.10 eV wider."], "on_the_method": {"known_error": "We have no test on magnets or on crystals of molecules or on bands as narrow as its electrons' and holes', whose masses depend strongly on the functional, and whose real carriers often hop as small polarons."}}, "run_times": {"this_property": ["r²SCAN+rVV10 single point with band energies, 5 runs (63 atoms, 72 k-points, spin-polarised): from 75 s (bands at 1 k-point) to 6.8 min (bands at 320 k-points) on 16 vCPUs (Intel Xeon), summing to 17 min.", "BoltzTraP2, band interpolation and Boltzmann transport (63 atoms, 3 bands, 300 irreducible k-points): 2 s on 4 vCPUs (AMD EPYC).", "Together these used 4.6 vCPU-hours."]}}